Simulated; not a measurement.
{"material": "Mo₂N on c-BN(001)", "family": "contacts to nitride semiconductors", "design": {"semiconductor": "c-BN", "face": "(001)", "contact": "Mo2N"}, "name": "Mo₂N on c-BN(001)", "semiconductor": "c-BN", "semiconductor_face": "(001)", "contact": "Mo2N", "contact_structure": "relaxed from COD 1541975", "contact_space_group": "I4_1/amd", "spin": "none, so any magnetic order is left out", "terminating_element": null, "segregated_element": null, "method": "Periodic cells of alternating semiconductor and contact, each with two interfaces and its own orientation of the contact, which takes the strain. The learned potential PET-MAD chose each cell's endings and arrangement. Our DFT code then relaxed all but the semiconductor's middle in r²SCAN (PAW, 480 eV). A barrier joins r²SCAN's Fermi level to the bulk's HSE06 band edges through the electrostatic potential in that middle, with spin–orbit coupling in the valence edge. It and the interface energy are means of the cell's two interfaces. The interface energy is against the bulk semiconductor and the strained contact, whose strain energy is the learned potential's, at the chemical potentials given, which are in the middle of any range that is left free, and against the pure element for any added atoms. That with no reservoir has each cell at the potentials that favour it least, of those that the two crystals allow. A relaxation has settled once its forces are under 0.12 eV/Å and the next step promises under 0.03 eV, or once they are under 0.35 eV/Å and two steps have gained under 0.03 eV.", "check_against_measurements": {"summary": "This method failed its comparison with measurements on such contacts. Against published electron barriers of 13 contacts on GaN and AlN, it was 1.16 eV off (root mean square), though studies of n-type and p-type layers differ by more than that among themselves. Within one study, the difference between two contacts was 1.00 eV off, which is worse than the 0.42 eV of predicting none. AlGaN₂, BN, most compounds and interface energies are unchecked. That comparison came before the search was made to favour stoichiometric faces, and a rerun of most of its cases was still worse than predicting none. The calculated gaps of GaN and AlN are 3.15 and 5.61 eV, against a measured 3.43 (Liu et al., MRS Proceedings) and 6.02 (Physical Review B 82, 075208, 2010). So these values are this method's, and aren't known to be a real contact's.", "properties": {}}, "notes": ["every interface is clean and at 0 K; the search lets the outer 3 to 4 Å of each crystal mix, which for a reactive metal can take up most or all of the contact, as that may be only 11 Å thick", "the search is short and can miss the lowest arrangement, and the barriers have no image lowering or band bending", "the k-mesh is shifted to leave out the zone's centre, so states at a band's very edge aren't sampled; a negative barrier means that the Fermi level lies in the band, and its size is rough", "VASP supplied the band edges' small steps from the k-mesh to the true extrema, and the spin–orbit shift"], "caution": "Some of these results are doubtful; see the notes after them.", "electron_barrier_eV": 3.94, "hole_barrier_eV": 1.85, "hse06_band_gap_eV": 5.78, "interface_energy_J_per_m2": 3.07, "interface_energy_with_no_reservoir_J_per_m2": 3.63, "values_are": "means over the cells", "cells_without_a_result": 0, "barrier_standard_error_eV": 0.19, "barrier_standard_error_is": "from the 0.27 eV by which such a contact's cells usually scatter", "chemical_potentials_against_the_elements_eV": {"B": -2.16, "N": -0.48, "Mo": -0.24}, "cells": [{"contact_face": "(001)", "contact_strains_percent": [-5.1, -5.1], "area_angstrom2": 32.6, "formula": "B45Mo28N64", "electron_barrier_eV": 3.88, "hole_barrier_eV": 1.9, "interface_energy_J_per_m2": 2.52, "rough_electron_barriers_at_the_semiconductors_upper_and_lower_faces_from_the_field_in_its_middle_eV": [3.79, 3.97], "k_mesh": [6, 6, 1], "largest_force_eV_per_angstrom": 0.235, "relaxation_settled": true, "thickest_mixed_layer_angstrom": 0.0, "contact_atoms": 42, "contact_atoms_over_3.6_angstrom_from_the_semiconductors": 29, "structure_from_the_learned_potential": {"lattice_angstrom": [[2.555, 5.11, 0.0], [-5.11, 2.555, 0.0], [0.37, -0.404, 32.553]], "species": ["N", "N", "Mo", "Mo", "Mo", "Mo", "N", "N", "Mo", "Mo", "Mo", "Mo", "N", "N", "N", "N", "N", "B", "B", "B", "B", "B", "N", "N", "N", "N", "N", "B", "B", "B", "B", "B", "N", "N", "N", "N", "N", "B", "B", "B", "B", "B", "N", "N", "N", "N", "N", "B", "B", "B", "B", "B", "N", "N", "N", "N", "N", "B", "B", "B", "B", "B", "N", "N", "N", "N", "N", "B", "B", "B", "B", "B", "N", "N", "N", "N", "N", "B", "B", "B", "B", "B", "N", "N", "N", "N", "N", "B", "B", "B", "B", "B", "N", "N", "N", "N", "N", "B", "B", "B", "B", "B", "N", "N", "N", "N", "N", "Mo", "Mo", "Mo", "Mo", "N", "N", "N", "Mo", "Mo", "Mo", "N", "Mo", "Mo", "Mo", "Mo", "Mo", "N", "N", "N", "N", "Mo", "Mo", "Mo", "Mo", "Mo", "Mo", "Mo", "Mo", "N", "N"], "cartesian_positions_angstrom": [[-2.958, 2.474, -12.35], [0.835, 3.77, -12.15], [-3.671, 4.387, -11.946], [-2.391, 7.11, -11.917], [0.104, 5.721, -11.831], [-1.161, 3.222, -11.804], [-4.267, 3.181, -10.394], [-0.745, 4.543, -10.34], [1.078, 3.739, -9.852], [-0.889, 1.371, -9.718], [-1.266, 6.388, -9.576], [-2.532, 3.829, -9.334], [1.271, 5.104, -8.176], [-3.816, 5.124, -8.133], [-1.304, 2.557, -8.104], [-3.732, 2.55, -8.036], [-1.38, 5.106, -8.029], [-0.02, 5.088, -7.269], [-5.096, 2.568, -7.261], [0.0, 2.563, -7.271], [-2.533, 2.525, -7.159], [-2.588, 5.146, -7.168], [-0.006, 1.279, -6.336], [0.012, 3.831, -6.332], [0.014, 6.362, -6.295], [-2.564, 6.417, -6.296], [-2.557, 3.835, -6.267], [1.278, 3.848, -5.415], [-1.267, 3.838, -5.407], [-3.838, 3.828, -5.41], [-1.27, 1.266, -5.414], [-1.278, 6.384, -5.406], [1.276, 2.559, -4.511], [-1.268, 2.548, -4.514], [-1.27, 5.11, -4.501], [1.281, 5.112, -4.503], [-3.83, 2.555, -4.512], [0.006, 5.11, -3.607], [-2.552, 2.557, -3.618], [-2.548, 5.11, -3.609], [0.008, -0.003, -3.613], [0.0, 2.557, -3.608], [0.0, 6.387, -2.71], [-2.555, 3.832, -2.71], [-2.555, 6.387, -2.71], [0.0, 1.278, -2.71], [0.0, 3.832, -2.71], [1.278, 3.832, -1.807], [-1.278, 1.278, -1.807], [-1.278, 3.832, -1.807], [-1.278, 6.387, -1.807], [-3.832, 3.832, -1.807], [1.278, 5.11, -0.903], [-1.278, 2.555, -0.903], [-1.278, 5.11, -0.903], [-3.832, 2.555, -0.903], [-3.832, 5.11, -0.903], [-2.555, 5.11, 0.0], [0.0, 0.0, 0.0], [0.0, 2.555, 0.0], [0.0, 5.11, 0.0], [-2.555, 2.555, 0.0], [-2.555, 6.387, 0.903], [0.0, 1.278, 0.903], [0.0, 3.832, 0.903], [0.0, 6.387, 0.903], [-2.555, 3.832, 0.903], [-1.278, 3.832, 1.807], [-1.278, 6.387, 1.807], [-3.832, 3.832, 1.807], [1.278, 3.832, 1.807], [-1.278, 1.278, 1.807], [-1.278, 5.11, 2.71], [-3.832, 2.555, 2.71], [-3.832, 5.11, 2.71], [1.278, 5.11, 2.71], [-1.278, 2.555, 2.71], [0.0, 2.552, 3.612], [0.001, 5.11, 3.612], [-2.554, 2.555, 3.611], [-2.554, 5.109, 3.609], [0.002, -0.002, 3.609], [-0.002, 1.273, 4.513], [-0.0, 3.83, 4.513], [-0.0, 6.389, 4.512], [-2.558, 6.384, 4.513], [-2.553, 3.834, 4.516], [-1.276, 1.278, 5.408], [1.27, 3.824, 5.409], [-1.278, 6.385, 5.413], [-3.831, 3.829, 5.414], [-1.27, 3.83, 5.418], [1.262, 5.102, 6.298], [-3.833, 2.551, 6.298], [-1.262, 2.55, 6.311], [-1.28, 5.11, 6.323], [1.28, 2.556, 6.323], [2.529, 5.09, 7.195], [-2.525, 2.577, 7.212], [-0.005, 5.128, 7.228], [-2.564, 5.107, 7.258], [0.017, 2.521, 7.255], [-0.025, 1.185, 8.075], [-2.564, 1.345, 8.098], [0.035, 3.828, 8.101], [-2.555, 3.836, 8.11], [-2.569, 6.417, 8.152], [-3.88, 2.65, 9.438], [-1.192, 4.433, 9.596], [-1.323, 1.236, 9.689], [1.322, 3.657, 9.764], [0.499, 1.872, 10.414], [-2.128, 3.058, 10.588], [-0.715, 6.067, 10.618], [-3.303, 3.954, 12.023], [-0.712, 2.692, 12.008], [0.481, 5.272, 12.087], [1.215, 3.391, 12.256], [-1.991, 6.532, 12.105], [-1.372, 4.705, 13.982], [-0.055, 0.769, 13.951], [1.202, 3.37, 14.33], [-2.575, 2.112, 14.0], [0.568, 5.304, 14.244], [-3.262, 3.996, 14.193], [-0.073, 0.815, 16.112], [-1.347, 4.644, 16.128], [-2.027, 6.55, 16.326], [-0.678, 2.742, 16.345], [0.573, 5.268, 16.393], [-3.268, 4.023, 16.381], [1.199, 3.395, 18.245], [-2.605, 2.055, 18.183], [-1.397, 4.64, 18.335], [-0.026, 0.848, 18.291], [-1.989, 6.58, 18.485], [-0.712, 2.741, 18.538]]}, "structure_relaxed_in_r2scan": {"lattice_angstrom": [[2.555, 5.11, 0.0], [-5.11, 2.555, 0.0], [0.491, -0.427, 32.781]], "species": ["N", "N", "Mo", "Mo", "Mo", "Mo", "N", "N", "Mo", "Mo", "Mo", "Mo", "N", "N", "N", "N", "N", "B", "B", "B", "B", "B", "N", "N", "N", "N", "N", "B", "B", "B", "B", "B", "N", "N", "N", "N", "N", "B", "B", "B", "B", "B", "N", "N", "N", "N", "N", "B", "B", "B", "B", "B", "N", "N", "N", "N", "N", "B", "B", "B", "B", "B", "N", "N", "N", "N", "N", "B", "B", "B", "B", "B", "N", "N", "N", "N", "N", "B", "B", "B", "B", "B", "N", "N", "N", "N", "N", "B", "B", "B", "B", "B", "N", "N", "N", "N", "N", "B", "B", "B", "B", "B", "N", "N", "N", "N", "N", "Mo", "Mo", "Mo", "Mo", "N", "N", "N", "Mo", "Mo", "Mo", "N", "Mo", "Mo", "Mo", "Mo", "Mo", "N", "N", "N", "N", "Mo", "Mo", "Mo", "Mo", "Mo", "Mo", "Mo", "Mo", "N", "N"], "cartesian_positions_angstrom": [[-3.099, 2.462, -12.442], [0.713, 3.724, -12.46], [-3.76, 4.399, -11.961], [-2.562, 7.061, -11.912], [-0.015, 5.662, -11.988], [-1.235, 3.088, -11.927], [-4.317, 3.158, -10.425], [-0.844, 4.422, -10.484], [0.897, 3.853, -9.705], [-0.935, 1.318, -9.702], [-1.198, 6.361, -9.675], [-2.589, 3.832, -9.354], [1.279, 5.105, -8.128], [-3.832, 5.109, -8.173], [-1.298, 2.554, -8.156], [-3.743, 2.545, -8.063], [-1.362, 5.107, -8.075], [-0.022, 5.096, -7.243], [-5.081, 2.564, -7.254], [-0.002, 2.554, -7.269], [-2.542, 2.514, -7.18], [-2.573, 5.147, -7.194], [-0.003, 1.278, -6.339], [-0.0, 3.826, -6.337], [0.008, 6.364, -6.296], [-2.564, 6.406, -6.306], [-2.555, 3.832, -6.295], [1.273, 3.834, -5.419], [-1.279, 3.83, -5.416], [-3.833, 3.837, -5.419], [-1.273, 1.27, -5.415], [-1.28, 6.386, -5.41], [1.276, 2.555, -4.512], [-1.279, 2.553, -4.512], [-1.271, 5.109, -4.513], [1.278, 5.106, -4.515], [-3.84, 2.557, -4.516], [0.003, 5.111, -3.611], [-2.561, 2.556, -3.614], [-2.552, 5.109, -3.614], [-0.003, -0.001, -3.611], [-0.002, 2.555, -3.613], [0.0, 6.387, -2.71], [-2.555, 3.832, -2.71], [-2.555, 6.387, -2.71], [0.0, 1.278, -2.71], [0.0, 3.832, -2.71], [1.278, 3.832, -1.807], [-1.278, 1.278, -1.807], [-1.278, 3.832, -1.807], [-1.278, 6.387, -1.807], [-3.832, 3.832, -1.807], [1.278, 5.11, -0.903], [-1.278, 2.555, -0.903], [-1.278, 5.11, -0.903], [-3.832, 2.555, -0.903], [-3.832, 5.11, -0.903], [-2.555, 5.11, 0.0], [0.0, 0.0, 0.0], [0.0, 2.555, 0.0], [0.0, 5.11, 0.0], [-2.555, 2.555, 0.0], [-2.555, 6.387, 0.903], [0.0, 1.278, 0.903], [0.0, 3.832, 0.903], [0.0, 6.387, 0.903], [-2.555, 3.832, 0.903], [-1.278, 3.832, 1.807], [-1.278, 6.387, 1.807], [-3.832, 3.832, 1.807], [1.278, 3.832, 1.807], [-1.278, 1.278, 1.807], [-1.278, 5.11, 2.71], [-3.832, 2.555, 2.71], [-3.832, 5.11, 2.71], [1.278, 5.11, 2.71], [-1.278, 2.555, 2.71], [-0.0, 2.561, 3.61], [0.0, 5.11, 3.609], [-2.556, 2.552, 3.612], [-2.555, 5.11, 3.612], [0.001, 0.001, 3.612], [0.004, 1.284, 4.509], [0.002, 3.836, 4.515], [-0.004, 6.384, 4.514], [-2.557, 6.385, 4.514], [-2.554, 3.832, 4.514], [-1.275, 1.28, 5.403], [1.274, 3.83, 5.417], [-1.282, 6.396, 5.42], [-3.83, 3.838, 5.418], [-1.274, 3.831, 5.417], [1.264, 5.11, 6.296], [-3.835, 2.563, 6.309], [-1.265, 2.552, 6.309], [-1.285, 5.113, 6.326], [1.285, 2.562, 6.341], [2.518, 5.102, 7.2], [-2.522, 2.571, 7.211], [-0.001, 5.121, 7.212], [-2.559, 5.106, 7.274], [0.008, 2.534, 7.243], [-0.019, 1.201, 8.083], [-2.577, 1.33, 8.101], [0.026, 3.835, 8.084], [-2.541, 3.838, 8.143], [-2.558, 6.417, 8.211], [-3.848, 2.662, 9.406], [-1.138, 4.476, 9.602], [-1.309, 1.282, 9.678], [1.247, 3.582, 9.745], [0.541, 1.818, 10.443], [-1.992, 3.034, 10.612], [-0.688, 6.071, 10.63], [-3.226, 3.928, 12.028], [-0.661, 2.618, 12.115], [0.557, 5.193, 12.06], [1.243, 3.309, 12.368], [-1.952, 6.504, 12.135], [-1.346, 4.646, 13.95], [-0.037, 0.733, 13.95], [1.192, 3.295, 14.374], [-2.554, 2.04, 13.992], [0.591, 5.247, 14.306], [-3.235, 3.916, 14.257], [-0.049, 0.74, 16.158], [-1.326, 4.575, 16.065], [-1.99, 6.467, 16.408], [-0.667, 2.681, 16.418], [0.579, 5.2, 16.518], [-3.242, 3.948, 16.496], [1.233, 3.266, 18.266], [-2.606, 2.004, 18.279], [-1.36, 4.585, 18.495], [-0.077, 0.75, 18.437], [-1.976, 6.516, 18.661], [-0.696, 2.676, 18.647]]}}, {"contact_face": "(211)", "contact_strains_percent": [4.5, -3.3], "area_angstrom2": 39.2, "formula": "B55Mo25N73", "electron_barrier_eV": 3.99, "hole_barrier_eV": 1.79, "interface_energy_J_per_m2": 3.62, "k_mesh": [6, 4, 1], "largest_force_eV_per_angstrom": 0.162, "relaxation_settled": true, "thickest_mixed_layer_angstrom": 1.6, "contact_atoms": 37, "contact_atoms_over_3.6_angstrom_from_the_semiconductors": 14, "structure_from_the_learned_potential": {"lattice_angstrom": [[5.11, 0.0, 0.0], [0.0, 7.665, 0.0], [-0.685, -0.938, 29.48]], "species": ["Mo", "N", "Mo", "Mo", "N", "Mo", "N", "N", "Mo", "Mo", "Mo", "Mo", "B", "N", "N", "N", "N", "N", "N", "B", "B", "B", "B", "B", "B", "N", "N", "N", "N", "N", "N", "B", "B", "B", "B", "B", "B", "N", "N", "N", "N", "N", "N", "B", "B", "B", "B", "B", "B", "N", "N", "N", "N", "N", "N", "B", "B", "B", "B", "B", "B", "N", "N", "N", "N", "N", "N", "B", "B", "B", "B", "B", "B", "N", "N", "N", "N", "N", "N", "B", "B", "B", "B", "B", "B", "N", "N", "N", "N", "N", "N", "B", "B", "B", "B", "B", "B", "N", "N", "N", "N", "N", "N", "B", "B", "B", "B", "B", "B", "N", "N", "N", "N", "N", "N", "B", "B", "B", "B", "B", "B", "N", "N", "N", "N", "N", "N", "Mo", "Mo", "Mo", "Mo", "N", "N", "N", "Mo", "N", "Mo", "N", "Mo", "Mo", "Mo", "N", "Mo", "Mo", "N", "Mo", "Mo", "N", "Mo", "Mo", "N", "Mo", "Mo"], "cartesian_positions_angstrom": [[1.462, 4.94, -12.443], [3.853, 1.034, -12.287], [0.444, 2.188, -12.196], [4.83, 6.971, -11.533], [2.95, 6.076, -11.54], [3.938, 4.276, -11.074], [0.576, 5.401, -10.598], [5.058, 2.668, -10.338], [3.618, 1.31, -9.759], [1.509, 3.858, -9.693], [1.266, 1.19, -9.639], [2.489, 6.385, -9.464], [3.579, 3.873, -8.792], [3.736, 0.027, -8.161], [1.29, 7.623, -8.098], [1.381, 5.109, -8.085], [1.292, 2.55, -8.079], [3.822, 5.103, -8.071], [3.816, 2.61, -8.073], [5.073, 7.625, -7.305], [0.03, 5.157, -7.268], [0.008, 2.562, -7.231], [2.534, 0.01, -7.201], [2.538, 2.544, -7.184], [2.57, 5.112, -7.149], [5.092, 1.269, -6.337], [5.104, 6.397, -6.324], [0.015, 3.844, -6.319], [2.54, 1.276, -6.288], [2.559, 6.399, -6.271], [2.555, 3.827, -6.268], [1.27, 6.396, -5.403], [1.257, 1.272, -5.416], [3.829, 1.273, -5.416], [3.839, 6.386, -5.401], [1.274, 3.837, -5.402], [3.846, 3.834, -5.408], [1.269, 2.553, -4.511], [1.269, 5.114, -4.503], [1.271, 7.669, -4.505], [3.835, 2.553, -4.51], [3.834, 7.666, -4.507], [3.84, 5.108, -4.501], [2.554, 0.003, -3.61], [2.552, 2.551, -3.613], [2.554, 5.111, -3.614], [5.108, -0.001, -3.609], [5.109, 2.553, -3.611], [5.11, 5.113, -3.604], [2.555, 1.278, -2.71], [2.555, 3.832, -2.71], [2.555, 6.387, -2.71], [5.11, 1.278, -2.71], [5.11, 3.832, -2.71], [5.11, 6.387, -2.71], [3.832, 6.387, -1.807], [3.832, 1.278, -1.807], [3.832, 3.832, -1.807], [1.278, 6.387, -1.807], [1.278, 1.278, -1.807], [1.278, 3.832, -1.807], [3.832, 7.665, -0.903], [3.832, 2.555, -0.903], [3.832, 5.11, -0.903], [1.278, 7.665, -0.903], [1.278, 2.555, -0.903], [1.278, 5.11, -0.903], [0.0, 5.11, 0.0], [0.0, 0.0, 0.0], [0.0, 2.555, 0.0], [2.555, 5.11, 0.0], [2.555, 0.0, 0.0], [2.555, 2.555, 0.0], [0.0, 6.387, 0.903], [0.0, 1.278, 0.903], [0.0, 3.832, 0.903], [2.555, 6.387, 0.903], [2.555, 1.278, 0.903], [2.555, 3.832, 0.903], [1.278, 3.832, 1.807], [1.278, 6.387, 1.807], [1.278, 1.278, 1.807], [3.832, 3.832, 1.807], [3.832, 6.387, 1.807], [3.832, 1.278, 1.807], [1.278, 5.11, 2.71], [1.278, 7.665, 2.71], [1.278, 2.555, 2.71], [3.832, 5.11, 2.71], [3.832, 7.665, 2.71], [3.832, 2.555, 2.71], [2.56, 2.55, 3.616], [2.552, 5.116, 3.606], [2.556, 0.002, 3.61], [-0.003, 2.553, 3.62], [0.004, 5.111, 3.614], [0.0, 0.002, 3.616], [2.56, 3.834, 4.497], [2.556, 6.396, 4.498], [0.004, 3.829, 4.513], [0.0, 6.393, 4.513], [2.56, 1.269, 4.524], [0.002, 1.274, 4.527], [3.821, 6.41, 5.404], [3.828, 3.821, 5.403], [1.293, 3.838, 5.401], [1.289, 6.391, 5.404], [1.288, 1.277, 5.428], [3.834, 1.275, 5.447], [3.808, 5.124, 6.266], [1.275, 5.117, 6.283], [1.31, 2.572, 6.31], [1.296, 7.65, 6.319], [3.843, 2.56, 6.328], [3.833, 7.654, 6.348], [5.051, 5.13, 7.161], [2.577, 5.111, 7.214], [0.056, 2.583, 7.213], [0.047, 7.641, 7.254], [2.55, 2.564, 7.301], [2.521, 7.648, 7.307], [0.087, 1.29, 8.013], [5.061, 3.888, 8.026], [2.519, 6.339, 8.14], [5.064, 6.345, 8.146], [2.607, 1.27, 8.138], [2.585, 3.861, 8.132], [1.19, 4.982, 9.192], [4.042, 1.375, 9.437], [3.765, 6.484, 9.793], [3.941, 3.892, 9.787], [0.553, 2.952, 10.312], [5.079, 0.114, 10.759], [2.518, 5.083, 10.75], [1.531, 1.453, 11.252], [3.313, 2.424, 11.349], [0.858, 6.032, 11.632], [2.465, 7.344, 11.976], [-0.087, 3.332, 12.241], [4.147, 0.777, 12.564], [3.232, 5.503, 12.678], [4.856, 6.664, 13.384], [2.496, 2.82, 13.364], [1.557, 0.079, 13.819], [4.116, 4.116, 14.014], [0.851, 5.142, 14.347], [4.926, 2.27, 14.74], [1.601, 3.386, 15.161], [4.181, 7.23, 15.307], [3.28, 4.552, 15.785], [0.857, 0.697, 15.662], [2.588, 1.821, 16.117], [1.532, 6.615, 16.649]]}, "structure_relaxed_in_r2scan": {"lattice_angstrom": [[5.11, 0.0, 0.0], [0.0, 7.665, 0.0], [-0.819, -0.776, 29.6]], "species": ["Mo", "N", "Mo", "Mo", "N", "Mo", "N", "N", "Mo", "Mo", "Mo", "Mo", "B", "N", "N", "N", "N", "N", "N", "B", "B", "B", "B", "B", "B", "N", "N", "N", "N", "N", "N", "B", "B", "B", "B", "B", "B", "N", "N", "N", "N", "N", "N", "B", "B", "B", "B", "B", "B", "N", "N", "N", "N", "N", "N", "B", "B", "B", "B", "B", "B", "N", "N", "N", "N", "N", "N", "B", "B", "B", "B", "B", "B", "N", "N", "N", "N", "N", "N", "B", "B", "B", "B", "B", "B", "N", "N", "N", "N", "N", "N", "B", "B", "B", "B", "B", "B", "N", "N", "N", "N", "N", "N", "B", "B", "B", "B", "B", "B", "N", "N", "N", "N", "N", "N", "B", "B", "B", "B", "B", "B", "N", "N", "N", "N", "N", "N", "Mo", "Mo", "Mo", "Mo", "N", "N", "N", "Mo", "N", "Mo", "N", "Mo", "Mo", "Mo", "N", "Mo", "Mo", "N", "Mo", "Mo", "N", "Mo", "Mo", "N", "Mo", "Mo"], "cartesian_positions_angstrom": [[1.522, 4.977, -12.494], [3.838, 1.021, -12.29], [0.445, 2.209, -12.254], [4.785, 6.946, -11.631], [2.883, 6.191, -11.313], [3.885, 4.3, -11.145], [0.516, 5.382, -10.675], [5.07, 2.709, -10.396], [3.582, 1.344, -9.806], [1.53, 3.875, -9.738], [1.294, 1.223, -9.671], [2.536, 6.387, -9.322], [3.554, 3.848, -8.77], [3.756, 0.013, -8.179], [1.299, 7.624, -8.143], [1.368, 5.131, -8.104], [1.288, 2.554, -8.1], [3.835, 5.088, -8.104], [3.819, 2.591, -8.094], [5.086, 7.622, -7.316], [0.036, 5.149, -7.272], [0.011, 2.557, -7.248], [2.552, 0.034, -7.206], [2.526, 2.537, -7.202], [2.554, 5.093, -7.15], [5.105, 1.261, -6.358], [5.111, 6.392, -6.344], [0.014, 3.844, -6.335], [2.548, 1.279, -6.298], [2.568, 6.398, -6.297], [2.558, 3.819, -6.28], [1.277, 6.395, -5.42], [1.264, 1.27, -5.423], [3.842, 1.27, -5.423], [3.842, 6.388, -5.415], [1.275, 3.835, -5.409], [3.847, 3.835, -5.414], [1.27, 2.552, -4.516], [1.275, 5.116, -4.512], [1.274, 7.664, -4.516], [3.843, 2.553, -4.519], [3.841, 7.662, -4.514], [3.841, 5.112, -4.509], [2.557, 0.001, -3.614], [2.556, 2.553, -3.617], [2.558, 5.112, -3.612], [5.112, 0.001, -3.61], [5.112, 2.553, -3.611], [5.113, 5.111, -3.608], [2.555, 1.278, -2.71], [2.555, 3.832, -2.71], [2.555, 6.387, -2.71], [5.11, 1.278, -2.71], [5.11, 3.832, -2.71], [5.11, 6.387, -2.71], [3.832, 6.387, -1.807], [3.832, 1.278, -1.807], [3.832, 3.832, -1.807], [1.278, 6.387, -1.807], [1.278, 1.278, -1.807], [1.278, 3.832, -1.807], [3.832, 7.665, -0.903], [3.832, 2.555, -0.903], [3.832, 5.11, -0.903], [1.278, 7.665, -0.903], [1.278, 2.555, -0.903], [1.278, 5.11, -0.903], [0.0, 5.11, 0.0], [0.0, 0.0, 0.0], [0.0, 2.555, 0.0], [2.555, 5.11, 0.0], [2.555, 0.0, 0.0], [2.555, 2.555, 0.0], [0.0, 6.387, 0.903], [0.0, 1.278, 0.903], [0.0, 3.832, 0.903], [2.555, 6.387, 0.903], [2.555, 1.278, 0.903], [2.555, 3.832, 0.903], [1.278, 3.832, 1.807], [1.278, 6.387, 1.807], [1.278, 1.278, 1.807], [3.832, 3.832, 1.807], [3.832, 6.387, 1.807], [3.832, 1.278, 1.807], [1.278, 5.11, 2.71], [1.278, 7.665, 2.71], [1.278, 2.555, 2.71], [3.832, 5.11, 2.71], [3.832, 7.665, 2.71], [3.832, 2.555, 2.71], [2.556, 2.552, 3.612], [2.556, 5.111, 3.607], [2.555, 0.004, 3.61], [-0.001, 2.552, 3.615], [-0.001, 5.11, 3.611], [-0.0, 0.003, 3.614], [2.555, 3.83, 4.505], [2.554, 6.394, 4.502], [-0.002, 3.828, 4.512], [-0.004, 6.393, 4.51], [2.558, 1.275, 4.523], [0.001, 1.277, 4.529], [3.821, 6.399, 5.408], [3.825, 3.823, 5.408], [1.283, 3.832, 5.406], [1.281, 6.389, 5.403], [1.287, 1.276, 5.43], [3.83, 1.277, 5.446], [3.807, 5.12, 6.275], [1.268, 5.112, 6.291], [1.301, 2.566, 6.322], [1.283, 7.647, 6.32], [3.836, 2.566, 6.337], [3.826, 7.649, 6.351], [5.045, 5.116, 7.164], [2.57, 5.111, 7.201], [0.046, 2.583, 7.217], [0.032, 7.646, 7.234], [2.548, 2.564, 7.299], [2.511, 7.652, 7.294], [0.092, 1.269, 8.025], [5.077, 3.88, 8.048], [2.491, 6.332, 8.134], [5.061, 6.342, 8.154], [2.592, 1.262, 8.169], [2.556, 3.867, 8.154], [1.18, 4.97, 9.24], [4.055, 1.453, 9.42], [3.775, 6.578, 9.723], [3.89, 3.952, 9.791], [0.578, 3.08, 10.347], [5.022, 0.248, 10.817], [2.528, 5.228, 10.787], [1.561, 1.566, 11.287], [3.345, 2.569, 11.442], [0.83, 6.193, 11.585], [2.407, 7.505, 12.089], [-0.031, 3.508, 12.263], [4.126, 0.92, 12.633], [3.194, 5.663, 12.689], [4.878, 6.83, 13.454], [2.424, 2.979, 13.466], [1.602, 0.309, 13.941], [4.126, 4.223, 13.989], [0.843, 5.321, 14.373], [4.826, 2.391, 14.768], [1.505, 3.536, 15.263], [4.05, 7.403, 15.327], [3.226, 4.673, 15.772], [0.761, 0.843, 15.781], [2.504, 1.975, 16.205], [1.449, 6.72, 16.698]]}}], "notes_on_the_results": {"notes": ["in 1 of its 2 cells the two crystals have mixed, so the interface isn't abrupt: the barrier there is that of the mixed layer found, and not of the contact's own crystal and face, and the interface energy includes the heat of that reaction, as far as this thin cell and short search let it go", "the search could add or remove atoms at the chemical potentials given, as if from a reservoir, and the interface energy includes what that gained; had the two crystals been their only source, with pure elements left over, the same cells would give 3.63 J/m², or less if those elements reacted in turn", "the learned potential has this contact's own cell up to 4% from r²SCAN's, so its choice of cells, and the strain energy that the interface energy rests on, are less sure"]}, "run_times": ["structure search with the learned potential PET-MAD, 3 runs (137 to 210 atoms): 848 to 2,204 s each on 16 vCPUs (AMD EPYC).", "r²SCAN relaxation in our DFT code, 2 runs (137 to 153 atoms): 446 to 583 s each on 16 vCPUs (Intel Xeon).", "r²SCAN single point in our DFT code (137 atoms): 664 s on 16 vCPUs (Intel Xeon).", "r²SCAN single point in our DFT code (153 atoms): 82 s on 16 vCPUs (AMD EPYC)."]}